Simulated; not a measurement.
{"material": "amorphous Sn₃₅In₂₆Ga₂₄Si₁₅ oxide", "nominal_atomic_percent": {"Ga": 8.73, "In": 9.45, "O": 63.64, "Si": 5.45, "Sn": 12.73}, "how_its_cells_were_made": "The learned potential PET-MAD-S 1.6 cooled 6 melts of about 100 atoms (starting temperature 3500 to 4000 K) at 76 to 89 K/ps, with its pressure corrected to DFT's, to 45% of their starting temperature, and then to 300 K in a few ps. VASP, in r²SCAN+rVV10 without spin, then relaxed each glass's atoms and volume at 0 K. Springs kept the hot anions from pairing. So fast a quench leaves more disorder than a real glass has, and the composition may really crystallise or unmix.", "cell": "Number 2 of 6. One cell's values scatter about the glass's.", "atoms_in_the_cell": {"Ga": 8, "In": 10, "O": 63, "Si": 6, "Sn": 12}, "structure": {"method": "A learned potential's quench, last relaxed in r²SCAN+rVV10 by our DFT code.", "cubic_cell_side_angstrom": 10.835, "positions_angstrom": {"Ga": [[9.04, 10.2, 3.13], [6.99, 10.01, 9.05], [9.22, 10.79, 6.55], [3.32, 3.72, 9.09], [10.21, 7.07, 9.66], [8.29, 8.09, 6.91], [9.83, 5.37, 7.55], [2.54, 6.34, 9.44]], "In": [[6.37, 5.46, 10.6], [1.73, 4.89, 6.27], [9.32, 3.03, 5.8], [8.65, 6.98, 2.01], [4.01, 0.8, 8.26], [6.53, 3.98, 7.53], [3.75, 7.83, 5.41], [2.06, 9.34, 9.67], [6.47, 10.09, 1.62], [10.65, 7.6, 4.84]], "O": [[8.33, 4.73, 6.63], [10.68, 4.36, 1.09], [5.34, 0.98, 0.9], [6.32, 2.57, 3.56], [0.11, 3.72, 7.42], [5.06, 3.13, 8.95], [6.04, 8.47, 9.09], [8.5, 7.53, 5.18], [7.45, 2.14, 5.7], [2.77, 6.03, 4.64], [7.65, 3.54, 9.29], [0.13, 10.69, 9.25], [0.16, 2.56, 10.18], [2.94, 3.42, 5.45], [1.22, 1.24, 6.38], [4.06, 7.56, 7.47], [6.08, 0.76, 9.01], [10.23, 6.25, 3.21], [10.45, 9.45, 6.36], [5.88, 3.76, 0.85], [4.71, 1.46, 6.44], [7.95, 9.81, 7.48], [8.73, 0.26, 4.78], [1.75, 8.32, 5.24], [2.46, 2.21, 8.56], [6.6, 7.28, 6.82], [1.11, 7.46, 9.19], [8.23, 5.24, 0.77], [2.87, 5.18, 8.01], [9.14, 7.12, 8.15], [9.0, 3.38, 3.46], [8.15, 2.46, 0.75], [3.49, 10.81, 10.16], [0.37, 3.56, 4.88], [0.13, 6.15, 6.31], [3.83, 1.54, 4.06], [2.59, 4.75, 10.49], [3.64, 10.05, 5.38], [1.9, 4.83, 2.48], [5.75, 5.81, 8.7], [7.36, 5.6, 3.2], [2.57, 10.09, 7.81], [9.42, 8.01, 0.15], [10.53, 9.01, 3.28], [3.4, 6.97, 2.16], [1.05, 2.45, 2.6], [5.8, 6.96, 0.93], [3.22, 2.34, 0.43], [10.13, 0.2, 1.72], [1.23, 0.15, 4.18], [7.92, 8.85, 2.45], [4.66, 9.21, 1.41], [5.38, 7.51, 4.28], [9.51, 1.53, 7.4], [4.44, 4.65, 3.09], [7.62, 0.65, 2.75], [10.13, 5.24, 9.43], [7.9, 10.36, 10.63], [0.96, 9.27, 0.61], [2.79, 0.22, 1.92], [6.02, 0.11, 4.62], [3.5, 7.61, 10.43], [5.71, 4.71, 5.74]], "Si": [[4.55, 0.49, 5.15], [5.52, 7.33, 8.06], [7.25, 1.18, 4.33], [4.36, 7.68, 1.03], [3.17, 5.66, 3.1], [3.69, 0.79, 0.72]], "Sn": [[9.35, 3.75, 10.52], [9.9, 10.03, 10.83], [1.78, 2.05, 4.48], [0.49, 1.85, 8.27], [1.55, 10.08, 6.08], [4.74, 3.39, 4.56], [1.63, 3.41, 0.86], [6.39, 2.23, 10.41], [1.08, 10.21, 2.36], [6.79, 6.37, 4.94], [7.39, 3.75, 2.29], [10.74, 4.34, 3.09]]}}, "density": {"method": "The volume that VASP's r²SCAN+rVV10 gave after the learned potential's quench.", "known_error": "It was 4% from the measured density (root mean square) in 45 oxide glasses and dense films.", "g_per_cm3": 5.62}, "thermal_conductivity": {"method": "Calculated by the harmonic theory of Allen and Feldman, in r²SCAN+rVV10 without spin, by our plane-wave PAW DFT code. That relaxed the cell's atoms again at its volume, to 0.003 eV/Å, and found its force constants by perturbation theory, at 500 eV and Γ. They were interpolated to 4×4×4 wavevectors, with the long-ranged forces of the Born charges. A mode's diffusivity sums its couplings to the others by the heat flux, and we gave that sum's delta function a Gaussian's standard deviation of 1.2 meV, which is four spacings of the lower half of the modes. The modes have Bose–Einstein statistics, and the structure is frozen at every temperature. Anharmonicity, the long free paths of sound waves, any electrons' heat and a film's interfaces are left out.", "known_error": "It usually reads low, and it failed its check on films. For about 55 bulk oxide glasses at room temperature, it gave a median 0.8 of the measured value, and 0.65 to 1.1 for eight in ten. About a quarter of those were measured as diffusivities, which we multiplied by our own heat capacities. For 19 oxide and nitride films the median was 0.8 too, but that range was 0.5 to 1.6, and it predicted the changes between one laboratory's films no better than assuming none. In–Zn and In–Ga–Zn oxides read 0.45 to 0.75, and no oxide of Hf or Zr could be checked. Other temperatures are nearly unchecked, and the cold values can be much lower still, as Si₃N₄'s was at 100 K.", "at_300_k_w_per_m_k": 0.686, "along_x_y_and_z_at_300_k_w_per_m_k": [0.696, 0.665, 0.696], "by_temperature_w_per_m_k": {"100 K": 0.389, "150 K": 0.508, "200 K": 0.589, "250 K": 0.646, "300 K": 0.686, "400 K": 0.736, "500 K": 0.764, "600 K": 0.78}}, "dielectric_response": {"method": "Perturbation theory in r²SCAN+rVV10 by our DFT code, on a shifted 2×2×2 mesh, with the ions' part from the harmonic modes at Γ. One soft mode can dominate that part in a cell.", "known_error": "These weren't themselves checked against measurements. In 356 oxide cells both constants were a median 2% above those of a method in VASP, whose static constant erred by about 25% against measured oxides. That one was 1.6 to 1.8 times too high for five of nine films with much La or Zr, and only 0.4 to 0.6 of the four highest measured constants, those of Nb₂O₅, SrTa₂O₆, LaLuO₃ and a bismuth borate.", "electronic_dielectric_constant": 3.74, "static_dielectric_constant": 11.6, "mean_born_charges_e": {"Ga": 2.87, "In": 3.29, "O": -1.97, "Si": 3.45, "Sn": 3.96}}, "run_times": ["r²SCAN+rVV10 relaxation, perturbation theory with a field and Allen–Feldman sums in our DFT code (99 atoms): 556 s on 16 vCPUs (AMD EPYC)."]}